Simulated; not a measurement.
{"formula": "YNi6Zn6", "space_group": "Immm", "property": "optical response and colour of a metal", "method": {"name": "r²SCAN", "program": "dft", "known_error": "In our tests on 21 metals, its reflectance near 633 nm missed the measured one by 4 percentage points in the median, but by 19 to 28 in copper, TiN and AuAl₂, and in an earlier test by 38 in VN."}, "notes": ["The spectrum is that of independent particles, without local fields or spin–orbit coupling. The free electrons' damping isn't calculated, but taken as 0.1 eV. The transitions between bands are smeared by 0.1 eV, and their lifetimes, which would smooth peaks and dips, are left out.", "A reflectance is a flat surface's at normal incidence, and the colour is that of its mirror reflection in daylight. They and ε are means over polarisations. The film is free-standing and has that mean ε, and the sunlight is AM1.5G. The sphere is far smaller than the wavelength, and a value for a range is a mean over photon energy.", "The lowest plasmon is taken as the first energy at which ε₁ rises through zero with an ε₂ under 2, or under 5 if that zero is sharp. The strongest peak of energy loss can lie far higher. Over 8 eV ε₁ often grazes zero, so the plasmon can be many eV wide, and another zero could have counted. Its energy hasn't been tested against measurement."], "structure": {"cell": {"a": 4.892, "b": 8.209, "c": 8.503}, "sites": [["Y", "2a", 0, 0, 0], ["Ni", "4h", 0, 0.2693, 0.5], ["Ni", "8k", 0.25, 0.25, 0.25], ["Zn", "4g", 0, 0.3429, 0], ["Zn", "4i", 0, 0, 0.3509], ["Zn", "4j", 0.5, 0, 0.2036]], "relaxed_in": "r²SCAN", "starting_structure": "a calculated one from the Alexandria database"}, "values": {"unscreened_plasma_energy_of_free_electrons_eV": 3.96, "least_unscreened_plasma_energy_over_polarisations_eV": 2.82, "polarisation_of_plasmon_and_onset": "along b", "lowest_plasmon_eV": 13.79, "interband_onset_eV": null, "reflectance_percent": {"450 nm": 53, "550 nm": 62, "633 nm": 66, "650 nm": 66}, "permittivity_at_633_nm": {"ε1": -10, "ε2": 19}, "interband_ε2": {"0.5 eV": 98, "0.75 eV": 53, "1 eV": 45, "1.25 eV": 35, "1.5 eV": 30, "2 eV": 18, "3 eV": 12, "5 eV": 5.7}, "plasmonic_quality_−ε1/ε2_at_633_nm": 0.56, "colour_CIELAB": {"L*": 83, "a*": 2, "b*": 8, "C*": 8}, "sunlight_absorbed_by_an_opaque_piece_percent": 33, "daylight_through_a_10_nm_film_percent": 28, "width_of_hyperbolic_range_eV": 0.0, "absorption_of_a_small_sphere_in_water_um2_per_um3": {"400 to 700 nm": 18, "700 to 1350 nm": 3.8}, "mean_interband_ε2_from_800_to_2500_nm": 47}, "ground_state": {"method": "r²SCAN", "program": "dft", "energy_above_hull_meV_per_atom": 31, "magnetic_order": "none"}, "notes_on_the_results": {"notes": ["The free electrons' plasma energy is 3.96 eV (2.8 along a, 5.3 along b and 3.3 along c). The plasmon is given for light polarised along b, where the crystal conducts best. That polarisation's ε₁ first rises through zero at 7.03 eV, but with an ε₂ of 2.9 that is too damped to count as a plasmon. With such a loss a zero counts only if its width is under a fifth of its energy, and this one's width is 2.33 eV. The lowest zero that is sharp, or has little loss, is the plasmon at 13.79 eV.", "For light polarised along b, the ε₂ of the transitions between bands is already over 1 at 0.3 eV, the lowest energy that is looked at, so no onset is given. A clear window, in which it stays under 1 just above the plasmon, is looked for only where the plasmon lies under 5 eV.", "At 633 nm, depending on the polarisation, it reflects 64% along a, 68% along b and 65% along c, a contrast of 4 points.", "The absorption of a small sphere of it in water has no strong, clear peak between 0.5 and 5 eV, but rises to 94 μm² per μm³ by 5 eV. The sphere's plasmon needs ε₁ near −3.5 and a small ε₂.", "From 7.03 eV to 7.64 eV, ε₁ is negative for one polarisation and positive for another. But to count as hyperbolic it has to be larger in size than ε₂ in both, and no such range is 0.05 eV wide. Within that stretch it comes nearest at 7.44 eV, where ε is −1.0 + 4.2i along a, 0.56 + 3.8i along b and −1.2 + 3.8i along c."]}, "run_times": {"this_property": ["r²SCAN single point with independent-particle optics (13 atoms, 360 k-points, 186 bands, k·p interpolation between the k-points): 2.2 min on 4 vCPUs (AMD EPYC)."]}}